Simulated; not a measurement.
{"material": "R-3m As(0001) on I4/mcm Fe₂B(101)", "family": "joints between two conductors", "design": {"substrate": "Fe2B", "film": "As", "fit": 1}, "method": "One abrupt interface between two stoichiometric slabs in vacuum, at 0 K, with the film strained to the substrate. Indices are on the axes of each space group's standard setting. Each crystal was relaxed beforehand in r²SCAN+rVV10 in VASP. The learned potential PET-MAD ranked its faces and endings, and with D3 chose the arrangement, and but for magnetic metals and some other magnets set the film's thinning and inner displacements and each slab's far face, which DFT holds as they are. r²SCAN+rVV10 in our DFT code (PAW, 480 eV, dipole correction) relaxed up to 6 Å on each side of the interface, and the same atoms of each slab alone, for up to three pairs of endings. The values are those of the pair with the highest work of separation less the cost of its two cuts, which is the potential's less what the bare slabs gain in DFT.", "check_against_measurements": {"summary": "The works were compared with published values for 30 pairs. The 6 pairs of solid elements, whose values rest on estimated surface energies, were 0.27 J/m² off (root mean square), but the 24 of a metal on a carbide, nitride or boride, mostly measured as liquid drops and then raised by 28% (the median by which the solid metals' calculated surface energies exceed their liquids' measured surface tensions), were 1.3 J/m² too high on average, and their differences hardly beat predicting none (1.15 against 1.26 J/m²). The work functions of 41 faces, nearly all of elements, were 0.31 eV off, and 0.11 eV too low on average. Works between other compounds, and the distance, are unchecked. About a fifth of the library was added after this comparison: most of its magnets, ordered alloys and semimetals, every crystal of over 24 atoms, and those with Pr, Nd or a noble gas.", "properties": {"work of separation": {"bar": "missed, with an error in a change of 1.18 J/m², against a bar of 0.45 and 1.44 for predicting no change", "least_change_taken_as_resolved": "1.45 J/m²"}, "contact potential": {"bar": "missed, with an error in a change of 0.41 eV, against a bar of 0.30 and 0.82 for predicting no change", "least_change_taken_as_resolved": "0.45 eV"}}}, "warnings": ["Nothing tests how far the two crystals would react in time, or whether this interface could be grown. Other faces, endings or oxygen contents can give very different values."], "caution": "Some of these results are doubtful; see the notes after them.", "substrate": {"formula": "Fe2B", "space_group": "I4/mcm", "lattice_lengths_A": [5.081, 5.081, 4.226], "face": "(101)", "cells_in_the_ending": 1, "outer_planes_before_relaxing": "FeB, Fe at 0.5 Å, FeB at 1.8 Å, Fe at 2.2 Å", "on_the_relaxed_bare_face": "each element's outermost atom lies at a depth of 0.0 Å for Fe and 0.4 Å for B", "bare_work_function_eV": 4.23}, "film": {"formula": "As", "space_group": "R-3m", "lattice_lengths_A": [3.765, 3.765, 10.711], "face": "(0001)", "cells_in_the_ending": 1, "outer_planes_before_relaxing": "As, As at 1.3 Å", "note": "The lattice lengths are the unstrained crystal's, and the bare levels the strained film's.", "bare_work_function_eV": 4.42}, "fit": "7 cells of As(0001) on 5 of Fe₂B(101), with [10-10] along [10-1], in 83.9 Å² and 161 atoms; the film is strained by +1.3% and −3.6% in the plane and +2.8% along its normal", "values": {"work_of_separation_J_per_m2": 1.52, "shortest_distance_across_A": 2.1, "contact_potential_eV": 0.19}, "standard_errors": {}, "definitions": {"work_of_separation_J_per_m2": "The energy to part the interface into two relaxed slabs, with the film still strained.", "shortest_distance_across_A": "The shortest distance between an atom of the substrate and one of the film.", "contact_potential_eV": "The film's work function less the substrate's, on the bare faces that join."}, "search": ["the learned potential PET-MAD, with D3's dispersion, relaxed 32 placings, and has a work of separation of 2.60 J/m² for this one", "Fe₂B ends, before relaxing and in one cell of its face, in FeB, Fe at 0.5 Å, FeB at 1.8 Å, Fe at 2.2 Å", "As ends, before relaxing and in one cell of its face, in As, As at 1.3 Å", "the potential has no spin, and was given Cr in place of Fe", "in the search, ferromagnetic Fe₂B kept its bulk's structure throughout"], "other_endings": [], "bonding": "shortest distance across 2.10 Å (As–B, the film's atom first); contacts within 1.17 times their covalent radii and 0.7 Å of both atoms' shortest: As–B 4.8 per nm² at 2.10–2.32 Å, As–Fe 31.0 per nm² at 2.32–2.89 Å", "structure": {"cell_A": [[5.239, 4.028, 0.0], [-10.362, 8.056, 0.0], [0.0, 0.0, 38.4]], "symbols": "Fe B Fe Fe B Fe Fe B Fe Fe B Fe Fe B Fe Fe B Fe Fe B Fe Fe B Fe Fe B Fe Fe B Fe Fe B Fe Fe B Fe Fe B Fe Fe B Fe Fe B Fe Fe B Fe Fe B Fe Fe B Fe Fe B Fe Fe B Fe Fe B Fe Fe B Fe Fe B Fe Fe B Fe Fe B Fe Fe B Fe Fe B Fe Fe B Fe Fe B Fe Fe B Fe Fe B Fe Fe B Fe Fe B Fe Fe B Fe Fe B Fe As As As As As As As As As As As As As As As As As As As As As As As As As As As As As As As As As As As As As As As As As As As As As As As As As As As As As As As As", "substrate_atoms": 105, "positions_from_the_learned_potential_A": [[-4.45, 11.53, 6.7], [-4.47, 9.38, 6.97], [-2.39, 9.91, 7.24], [-7.63, 8.03, 8.33], [-5.54, 8.56, 8.6], [-4.49, 10.43, 8.87], [-2.42, 9.88, 9.95], [-6.61, 7.73, 10.22], [-4.53, 8.27, 10.49], [-4.53, 10.41, 11.58], [-7.68, 6.91, 11.85], [-2.47, 8.79, 12.12], [-4.57, 8.24, 13.2], [-3.52, 10.11, 13.47], [-6.67, 6.62, 13.74], [-2.5, 8.76, 14.83], [-4.59, 9.29, 15.1], [-8.78, 7.14, 15.37], [-6.71, 6.59, 16.45], [-5.66, 8.47, 16.72], [-3.57, 9.0, 16.99], [-1.35, 7.5, 6.7], [-1.37, 5.35, 6.97], [0.71, 5.88, 7.24], [-4.53, 4.0, 8.33], [-2.44, 4.53, 8.6], [-1.4, 6.41, 8.87], [0.67, 5.86, 9.95], [-3.52, 3.71, 10.22], [-1.43, 4.24, 10.49], [-1.43, 6.38, 11.58], [0.65, 6.91, 11.85], [0.63, 4.76, 12.12], [-1.47, 4.21, 13.2], [-0.42, 6.09, 13.47], [1.66, 6.62, 13.74], [0.59, 4.73, 14.83], [-1.49, 5.26, 15.1], [-0.44, 7.14, 15.37], [1.63, 6.59, 16.45], [-2.56, 4.44, 16.72], [-0.48, 4.97, 16.99], [-5.52, 7.5, 6.7], [-5.54, 5.35, 6.97], [-3.46, 5.88, 7.24], [-3.46, 8.03, 8.33], [-1.37, 8.56, 8.6], [-5.56, 6.41, 8.87], [-3.49, 5.86, 9.95], [-2.44, 7.73, 10.22], [-0.36, 8.27, 10.49], [-5.6, 6.38, 11.58], [-3.52, 6.91, 11.85], [-3.54, 4.76, 12.12], [-0.4, 8.24, 13.2], [-4.59, 6.09, 13.47], [-2.5, 6.62, 13.74], [-3.57, 4.73, 14.83], [-5.66, 5.26, 15.1], [-4.61, 7.14, 15.37], [-2.54, 6.59, 16.45], [-1.49, 8.47, 16.72], [-4.65, 4.97, 16.99], [1.74, 3.48, 6.7], [1.72, 1.32, 6.97], [-6.55, 9.91, 7.24], [3.81, 4.0, 8.33], [0.65, 0.5, 8.6], [1.7, 2.38, 8.87], [-6.59, 9.88, 9.95], [4.82, 3.71, 10.22], [-8.7, 8.27, 10.49], [1.66, 2.35, 11.58], [3.75, 2.88, 11.85], [-6.63, 8.79, 12.12], [-8.73, 8.24, 13.2], [2.68, 2.06, 13.47], [-5.6, 10.65, 13.74], [-6.67, 8.76, 14.83], [1.61, 1.24, 15.1], [2.66, 3.11, 15.37], [-5.64, 10.62, 16.45], [0.54, 0.41, 16.72], [-7.74, 9.0, 16.99], [-2.42, 3.48, 6.7], [2.79, 5.35, 6.97], [-0.36, 1.86, 7.24], [-0.36, 4.0, 8.33], [1.72, 4.53, 8.6], [-2.47, 2.38, 8.87], [-0.4, 1.83, 9.95], [0.65, 3.71, 10.22], [2.74, 4.24, 10.49], [-2.5, 2.35, 11.58], [-0.42, 2.88, 11.85], [-0.44, 0.73, 12.12], [2.7, 4.21, 13.2], [-1.49, 2.06, 13.47], [0.59, 2.59, 13.74], [-0.48, 0.7, 14.83], [2.68, 5.26, 15.1], [-1.51, 3.11, 15.37], [0.56, 2.56, 16.45], [1.61, 4.44, 16.72], [3.69, 4.97, 16.99], [-1.5, 2.71, 31.7], [0.49, 1.95, 30.38], [-7.8, 9.31, 27.72], [-1.38, 2.8, 26.42], [0.6, 2.02, 24.05], [-7.78, 9.34, 22.75], [-1.34, 2.78, 20.55], [0.44, 2.24, 18.89], [-3.71, 5.58, 31.7], [-1.72, 4.82, 30.38], [0.35, 4.13, 27.72], [-3.59, 5.68, 26.42], [-1.62, 4.9, 24.05], [0.38, 4.17, 22.73], [-3.84, 5.31, 19.57], [-1.44, 4.84, 19.3], [0.01, 6.16, 31.7], [2.01, 5.4, 30.38], [4.08, 4.7, 27.72], [0.14, 6.25, 26.42], [2.11, 5.48, 24.05], [4.12, 4.7, 22.74], [0.12, 6.47, 20.47], [2.21, 5.83, 18.97], [-5.92, 8.46, 31.7], [-3.93, 7.7, 30.38], [-1.86, 7.0, 27.72], [-5.8, 8.55, 26.42], [-3.83, 7.78, 24.05], [-1.8, 7.02, 22.72], [-6.72, 8.5, 19.51], [-4.45, 7.15, 18.05], [-2.2, 9.04, 31.7], [-5.45, 4.25, 30.38], [-3.37, 3.55, 27.72], [-2.07, 9.13, 26.42], [-5.34, 4.33, 24.05], [-3.35, 3.57, 22.73], [-1.69, 9.29, 18.65], [-0.33, 7.07, 17.95], [2.23, 3.28, 31.7], [-6.14, 10.58, 30.38], [-4.07, 9.88, 27.72], [2.35, 3.37, 26.42], [-6.04, 10.66, 24.05], [-4.05, 9.89, 22.73], [2.15, 3.68, 20.14], [-6.82, 10.68, 18.5], [-9.65, 7.88, 31.7], [-7.66, 7.13, 30.38], [-5.58, 6.43, 27.72], [-9.52, 7.98, 26.42], [-7.55, 7.2, 24.05], [-5.56, 6.45, 22.73], [-9.09, 8.3, 20.18], [-8.94, 7.09, 17.98]], "relaxed_positions_A": [[-4.45, 11.53, 6.7], [-4.47, 9.38, 6.97], [-2.39, 9.91, 7.24], [-7.63, 8.03, 8.33], [-5.54, 8.56, 8.6], [-4.49, 10.43, 8.87], [-2.42, 9.88, 9.95], [-6.61, 7.73, 10.22], [-4.53, 8.27, 10.49], [-4.53, 10.41, 11.58], [-7.68, 6.91, 11.85], [-2.45, 8.78, 12.1], [-4.55, 8.26, 13.21], [-3.46, 10.15, 13.39], [-6.63, 6.62, 13.76], [-2.52, 8.78, 14.77], [-4.6, 9.3, 15.12], [-8.69, 7.11, 15.3], [-6.63, 6.69, 16.67], [-5.56, 8.58, 16.51], [-3.49, 9.07, 16.96], [-1.35, 7.5, 6.7], [-1.37, 5.35, 6.97], [0.71, 5.88, 7.24], [-4.53, 4.0, 8.33], [-2.44, 4.53, 8.6], [-1.4, 6.41, 8.87], [0.67, 5.86, 9.95], [-3.52, 3.71, 10.22], [-1.43, 4.24, 10.49], [-1.43, 6.38, 11.58], [0.65, 6.91, 11.85], [0.64, 4.75, 12.11], [-1.47, 4.22, 13.21], [-0.37, 6.12, 13.4], [1.69, 6.62, 13.76], [0.53, 4.74, 14.79], [-1.54, 5.21, 15.13], [-0.41, 7.1, 15.34], [1.68, 6.52, 16.6], [-2.56, 4.45, 16.54], [-0.51, 4.79, 17.0], [-5.52, 7.5, 6.7], [-5.54, 5.35, 6.97], [-3.46, 5.88, 7.24], [-3.46, 8.03, 8.33], [-1.37, 8.56, 8.6], [-5.56, 6.41, 8.87], [-3.49, 5.86, 9.95], [-2.44, 7.73, 10.22], [-0.36, 8.27, 10.49], [-5.6, 6.38, 11.58], [-3.52, 6.91, 11.85], [-3.53, 4.75, 12.1], [-0.39, 8.27, 13.21], [-4.53, 6.13, 13.4], [-2.47, 6.6, 13.74], [-3.63, 4.73, 14.81], [-5.68, 5.26, 15.2], [-4.57, 7.11, 15.34], [-2.51, 6.58, 16.48], [-1.46, 8.55, 16.53], [-4.52, 5.0, 17.11], [1.74, 3.48, 6.7], [1.72, 1.32, 6.97], [-6.55, 9.91, 7.24], [3.81, 4.0, 8.33], [0.65, 0.5, 8.6], [1.7, 2.38, 8.87], [-6.59, 9.88, 9.95], [4.82, 3.71, 10.22], [-8.7, 8.27, 10.49], [1.66, 2.35, 11.58], [3.75, 2.88, 11.85], [-6.62, 8.78, 12.11], [-8.72, 8.27, 13.21], [2.72, 2.1, 13.42], [-5.57, 10.66, 13.75], [-6.7, 8.79, 14.8], [1.58, 1.22, 15.19], [2.66, 3.08, 15.38], [-5.61, 10.67, 16.49], [0.61, 0.49, 16.55], [-7.62, 8.98, 17.04], [-2.42, 3.48, 6.7], [2.79, 5.35, 6.97], [-0.36, 1.86, 7.24], [-0.36, 4.0, 8.33], [1.72, 4.53, 8.6], [-2.47, 2.38, 8.87], [-0.4, 1.83, 9.95], [0.65, 3.71, 10.22], [2.74, 4.24, 10.49], [-2.5, 2.35, 11.58], [-0.42, 2.88, 11.85], [-0.44, 0.73, 12.11], [2.7, 4.23, 13.21], [-1.46, 2.09, 13.43], [0.61, 2.59, 13.77], [-0.52, 0.72, 14.81], [2.61, 5.23, 15.12], [-1.51, 3.05, 15.39], [0.57, 2.55, 16.6], [1.59, 4.44, 16.51], [3.71, 4.95, 16.97], [-1.54, 2.69, 31.7], [0.45, 1.94, 30.39], [-7.83, 9.29, 27.73], [-1.41, 2.79, 26.43], [0.56, 2.01, 24.05], [-7.81, 9.31, 22.75], [-1.37, 2.78, 20.63], [0.46, 2.25, 19.03], [-3.75, 5.57, 31.7], [-1.76, 4.81, 30.39], [0.32, 4.12, 27.73], [-3.62, 5.66, 26.43], [-1.65, 4.89, 24.05], [0.34, 4.17, 22.73], [-3.84, 5.28, 19.55], [-1.43, 4.86, 19.37], [-0.02, 6.15, 31.7], [1.97, 5.39, 30.39], [4.04, 4.69, 27.73], [0.1, 6.24, 26.43], [2.07, 5.47, 24.05], [4.09, 4.7, 22.76], [0.09, 6.51, 20.54], [2.14, 5.77, 19.16], [-5.96, 8.45, 31.7], [-3.97, 7.69, 30.39], [-1.9, 6.99, 27.73], [-5.84, 8.54, 26.43], [-3.87, 7.77, 24.05], [-1.86, 7.02, 22.74], [-6.77, 8.31, 19.49], [-4.43, 7.24, 18.02], [-2.24, 9.02, 31.7], [-5.48, 4.24, 30.39], [-3.41, 3.54, 27.73], [-2.11, 9.12, 26.43], [-5.38, 4.31, 24.05], [-3.39, 3.56, 22.74], [-1.74, 9.19, 18.62], [-0.39, 7.07, 17.85], [2.19, 3.27, 31.7], [-6.18, 10.57, 30.39], [-4.11, 9.87, 27.73], [2.31, 3.36, 26.43], [-6.08, 10.64, 24.05], [-4.08, 9.88, 22.75], [2.2, 3.57, 20.22], [-6.62, 10.57, 18.66], [-9.69, 7.87, 31.7], [-7.7, 7.11, 30.39], [-5.62, 6.42, 27.73], [-9.56, 7.97, 26.43], [-7.59, 7.19, 24.05], [-5.59, 6.44, 22.74], [-9.17, 8.24, 20.24], [-8.97, 7.17, 17.93]], "largest_force_eV_per_A": 0.079}, "notes_on_the_results": {"warnings": ["As has few states at its Fermi level, which its faces, strain or doping can therefore move, and it's calculated without spin–orbit coupling.", "The joined cell has rearranged, moving an atom of As in As by 1.8 Å, and another search could end elsewhere."]}, "run_times": ["structure search with the learned potential PET-MAD and D3 (161 atoms): 334 s on 16 vCPUs (AMD EPYC).", "r²SCAN+rVV10 relaxation of a slab in our DFT code (161 atoms): 1,091 s on 60 vCPUs (AMD EPYC).", "r²SCAN+rVV10 single point of a slab in our DFT code (161 atoms): 906 s on 60 vCPUs (AMD EPYC).", "r²SCAN+rVV10 relaxation of a slab in our DFT code, 2 runs (56 to 105 atoms): 108 to 419 s each on 16 vCPUs (AMD EPYC).", "r²SCAN+rVV10 single point of a slab in our DFT code, 2 runs (56 to 105 atoms): 104 to 277 s each on 16 vCPUs (AMD EPYC).", "r²SCAN+rVV10 relaxation of a slab in our DFT code, with no result as it stopped with an error, 2 runs: 326 to 363 s each on 16 vCPUs (AMD EPYC)."]}